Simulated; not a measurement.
{"formula": "CuCl", "space_group": "F-43m", "property": "surface energy and band edges", "of": {"face": "(3 3 1)", "terminations": ["Cl, with Cu at 0.31 Å beneath it as cut", "Cu, with Cl at 0.31 Å beneath it as cut"]}, "method": {"name": "r²SCAN on a slab", "program": "dft"}, "notes": ["The cut breaks 9.6 Cu–Cl (2.32 Å) bonds per nm², for the two new faces together.", "The slab's two sides differ, so its energy and stress are their means, and any pair of numbers is in the order of the terminations.", "The slab is bare and stoichiometric. A learned potential (PET-OMat) chose its cut.", "The remaining notes are on the crystal's structure and ground state.", "Another structure of this formula, one from Alexandria in space group I4/m, lies 24 meV per atom below the crystal.", "A real form can lie above another if it is made at high pressure or temperature. DFT can also misrank two forms, as r²SCAN puts rutile above anatase, and hcp Co above bcc.", "r²SCAN binds monovalent Cu in halides too weakly against divalent Cu and the metal, by 0.3 to 0.5 eV for each Cu atom in our tests against measurement. So it makes the real CuCl, CuBr and CuI unstable, and halides with less Cu too stable.", "r²SCAN puts Cu's and Ag's filled d levels too high, so such a compound's gap is typically 1 to 2 eV too narrow, and can close."], "caution": "Some of these results are doubtful; see the notes after them.", "values": {"mean_surface_energy_J_per_m2": null, "ionisation_energy_eV": null, "electron_affinity_eV": null}, "structure": {"cell": {"a": 5.357}, "sites": [["Cu", "4a", 0, 0, 0], ["Cl", "4c", 0.25, 0.25, 0.25]], "relaxed_in": "r²SCAN", "starting_structure": "a measured one from the Crystallography Open Database", "slab": {"atoms": 36, "thickness_A": 22.1, "surface_cell": {"a": 3.79, "b": 8.47, "gamma": 77.1}}}, "ground_state": {"method": "r²SCAN", "program": "dft", "energy_above_hull_meV_per_atom": 53, "magnetic_order": "none"}, "notes_on_the_results": {"notes": ["As cut, the slab seems to have an electric field inside, from a polar cut or from charge that passes between its sides, and it wasn't relaxed. Another termination of this face needn't have one. Such a field tilts a slab's levels, and makes its energy depend on its thickness. So its figures are unreliable, and none is given as a value."], "on_the_method": {"known_error": "None applies, since it gives no value."}}, "run_times": {"this_property": ["The learned potential PET-OMat, first guess at the structure, which DFT may not use (2 atoms): 10 s on 4 vCPUs (AMD EPYC).", "The learned potential PET-OMat, screening and relaxations of candidate slabs, 4 runs (at most 128 atoms): from 27 s (1 face) to 2.5 min (7 faces) on 16 vCPUs, summing to 6.0 min.", "r²SCAN relaxation in a fixed cell, 9 runs (cell with vacuum): from 15 s (16 atoms, 30 k-points, 4 steps) to 2.1 min (52 atoms, 10 k-points, 6 steps) on 16 vCPUs, summing to 7.0 min.", "r²SCAN single point, 12 runs: from 17 s (2 atoms, 864 k-points) to 98 s (22 atoms, 48 k-points, cell with vacuum) on 4 vCPUs (Intel Xeon), summing to 8.6 min.", "r²SCAN single point, 14 runs: from 12 s (32 atoms, 36 k-points, cell with vacuum) to 6.8 min (72 atoms, 56 k-points, cell with vacuum) on 16 vCPUs, summing to 20 min.", "r²SCAN single point with band energies, 3 runs (cell with vacuum): from 22 s (32 atoms, 36 k-points, bands at 17 k-points) to 98 s (44 atoms, 24 k-points, bands at 21 k-points) on 16 vCPUs, summing to 3.0 min.", "r²SCAN single point with band energies, 2 runs (2 atoms, bands at 1 k-point): 7 s (7×7×7 k-mesh) and 7 s (8×8×8 k-mesh) on 4 vCPUs (Intel Xeon).", "HSE06 single point (2 atoms, 7×7×7 k-mesh): 6 s on 16 vCPUs (AMD EPYC).", "HSE06 single point, 2 runs (cell with vacuum): 24 s (24 atoms, 9 k-points) and 84 s (32 atoms, 10 k-points) on 16 vCPUs (AMD EPYC).", "Together these used 11 vCPU-hours.", "These runs were for 8 cuts of its faces together."]}}